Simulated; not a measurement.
{"formula": "BiScS3", "space_group": "P2_1/m", "property": "orbital make-up of the electronic states", "method": {"name": "r²SCAN+rVV10, with Löwdin's projections of the states", "program": "our DFT code", "known_error": "In our tests on 61 crystals, our DFT code and VASP agreed within 0.05 eV on a centre and 1 point on a share nine times in ten, but another choice of orbitals often changes a share by 10 to 60% of itself, and typically moves a centre by 0.1 eV, or by 0.3 for an early metal's d and 0.7 for a metal's p."}, "notes": ["Our DFT code projects the states on free atoms' orbitals, made orthogonal by Löwdin's method, and our own script averages over energy, so counts and shares are approximate.", "A shell's centre is the mean energy of the middle 80% of its filled states, over all its element's atoms, and its marks are the means around their 10% and 90% points. Its count includes its share of the bonds, so a formally empty shell has one too.", "Energies are from the valence-band top, and states are counted down to −17 eV. A shell may have gaps between its marks, so its centre is a mean and needn't be a level. Weight in a distant band can pull a mark far out, and the centre too.", "The shares of the highest filled and the lowest empty state are means over any states that are degenerate with them. Those within 0.3 eV can differ, since a flatter band nearby can outweigh that state.", "The rest of the states lies in shells that aren't named, such as most elements' outer s, or in no orbital, as between the atoms. Most metals' empty p shells aren't projected on, so their neighbours' counts and shares take in part of that weight.", "The d shell of Sc is wide enough to take in part of the neighbours' states, so its weight in the filled states can be too high.", "These states are calculated without spin–orbit coupling, which would split Bi 6p.", "The remaining notes are on the crystal's structure and ground state.", "Without spin–orbit coupling, the gap in r²SCAN+rVV10 of a compound of Pb, Bi or Po can be far wider than the real one, as it is in PbTe and Bi₂Te₃.", "With spin–orbit coupling a gap in r²SCAN+rVV10 is usually too narrow, so it needn't be nearer the real one than the gap without."], "values": {"filled_shells": {"Bi 6s": {"electrons_per_atom": 2.0, "centre_eV": -10.03, "lower_mark_eV": -13.8, "upper_mark_eV": -2.9}, "Bi 6p": {"electrons_per_atom": 2.2, "centre_eV": null, "lower_mark_eV": null, "upper_mark_eV": -1.9}, "Sc 3d": {"electrons_per_atom": 1.6, "centre_eV": null, "lower_mark_eV": null, "upper_mark_eV": -1.3}, "S 3p": {"electrons_per_atom": 4.7, "centre_eV": -2.3, "lower_mark_eV": -4.1, "upper_mark_eV": -0.9}}, "shares_within_0.3_eV_of_the_valence_band_top_percent": {"S 3p": 84, "Bi 6s": 10, "Bi 6p": 2, "Sc 3d": 2, "the rest": 2}, "shares_within_0.3_eV_of_the_conduction_band_bottom_percent": {"Sc 3d": 47, "Bi 6p": 34, "S 3p": 8, "the rest": 10}, "shares_of_the_highest_filled_state_percent": {"S 3p": 85, "Bi 6s": 10, "Sc 3d": 2, "the rest": 2}, "shares_of_the_lowest_empty_state_percent": {"Sc 3d": 46, "Bi 6p": 35, "S 3p": 8, "the rest": 10}}, "structure": {"cell": {"a": 6.359, "b": 3.829, "c": 10.659, "beta": 104.26}, "sites": [["Bi", "2e", 0.1297, 0.25, 0.1606], ["Sc", "2e", 0.2619, 0.25, 0.5169], ["S", "2e", 0.5169, 0.25, 0.3563], ["S", "2e", 0.7254, 0.25, 0.9665], ["S", "2e", 0.9553, 0.25, 0.63]], "relaxed_in": "r²SCAN+rVV10", "starting_structure": "a calculated one from the Alexandria database"}, "ground_state": {"method": "r²SCAN+rVV10", "program": "our DFT code", "energy_above_hull_meV_per_atom": 50, "magnetic_order": "none"}, "notes_on_the_results": {"notes": ["Part of Bi 6p lies far down, among the s bands, which pull its lower mark down to −12.3 eV, and can pull its centre too, which comes out at −4.42 eV, so neither is given as a value.", "Part of Sc 3d lies far down, among the s bands, which pull its lower mark down to −9.6 eV, and can pull its centre too, which comes out at −2.88 eV, so neither is given as a value."]}, "run_times": {"this_property": ["Our DFT code, r²SCAN+rVV10 single point with density of states (10 atoms, 84 k-points, 810-point k-mesh for the density of states): 24 s on 16 vCPUs (Intel Xeon)."]}}